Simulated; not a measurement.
{"formula": "PbTiO3", "space_group": "P4mm", "property": "a dopant's or impurity's charge states, levels and formation energy", "of": {"defect": "interstitial Ru"}, "series": ["Guests between the atoms in PbTiO3 (P4mm)", "Ru between the atoms in different crystals"], "results": {"r²SCAN": {"method": {"name": "r²SCAN supercell at one k-point, searched from several starting structures in PBEsol, corrected for its size, and set against HSE06's band edges, with the energies of the states that are stable or nearly so from a larger supercell of 115 atoms", "program": "VASP 6.6.1 for the supercells and the alignment of the band edges, and our DFT code for the host's permittivities, gap in HSE06 and competing phases, with our own scripts for the search, the relaxations and the size correction", "known_error": "As it's run here, against 10 measured levels of interstitials (all in Si or Ge), this method was 0.08 eV off on average, or 7% of the gap (18% at worst), where guessing mid-gap is 27% off. Any that it didn't find in the gap (2) count as at its edge. That passed our mark. As it's run here, against 33 measured levels of 4d and 5d metals on a site (21 in Si or Ge), this method was 0.18 eV off on average, or 14% of the gap (35% at worst), and mostly too high, where guessing mid-gap is 26% off. Any that it didn't find in the gap (5) count as at its edge. That passed our mark. The tests of the method as it's run here weren't blind: the calculation, and our rules for which values count, were refined after results on those cases had been seen, though nothing was fitted to them. Formation energies were checked only for 8 interstitial 3d metals in Si, and were 0.43 eV (16%) from measured ones on average, and mostly too low.", "formation_energies": "They are VASP's, all lowered by 0.10 eV, which is our DFT code's difference from it on single points at a charge of +1, each with its own elements. That is because VASP's PAW files here are lighter. At a charge of +4 the shifted energy still lies about 0.13 eV above our DFT code's."}, "values": {"host_band_gap_in_HSE06_eV": 3.06, "stable_charges": [4, 3, 2, 1, 0], "further_charges_may_be_stable": true, "transition_levels": [{"charges": "+4/+3", "above_valence_band_eV": 0.71, "below_conduction_band_eV": 2.35}, {"charges": "+3/+2", "above_valence_band_eV": 0.94, "below_conduction_band_eV": 2.12}, {"charges": "+2/+1", "above_valence_band_eV": 1.26, "below_conduction_band_eV": 1.8}, {"charges": "+1/0", "above_valence_band_eV": 1.57, "below_conduction_band_eV": 1.48}], "formation_energy_with_fermi_level_at_valence_band_top_eV": {"+6": -1.45, "+5": -1.48, "+4": -1.49, "+3": -0.79, "+2": 0.15, "+1": 1.41, "0": 2.98}, "formation_energy_with_fermi_level_in_mid_gap_eV": 2.94, "growth_for_these_energies": {"favours_the_defect": "most", "chemical_potentials_from_elements_at_0_K_eV": {"Ru": 0.0}, "in_equilibrium_with": ["elemental Ru"]}, "unpaired_electrons": {"+4": 4, "+3": null, "+2": null, "+1": 1, "0": 0}, "capture_of_a_carrier": {"charge_before": 0, "captures": "hole", "zero_phonon_line_eV": 1.57, "relaxation_energy_eV": 0.43, "mean_phonon_energy_meV": 49, "huang_rhys_factor": 8.7, "classical_barrier_to_nonradiative_capture_eV": 0.76, "emission_peak_if_radiative_eV": 1.14, "emission_width_at_300_K_eV": 0.4}}, "bader_charges": {"method": "Bader's partition of r²SCAN's density in our DFT code, on VASP's structures and spins, in units of e. They are usually much smaller than formal charges.", "by_the_cell's_charge": {"+4": {"guest": 1.56, "nearest_neighbours": [{"element": "O", "count": 4, "mean_charge": -1.14, "in_the_perfect_crystal": -1.27}]}, "+3": {"guest": 1.29, "nearest_neighbours": [{"element": "O", "count": 4, "mean_charge": -1.19, "in_the_perfect_crystal": -1.27}]}, "+2": {"guest": 0.8, "nearest_neighbours": [{"element": "O", "count": 4, "mean_charge": -1.18, "in_the_perfect_crystal": -1.22}]}, "+1": {"guest": 0.67, "nearest_neighbours": [{"element": "O", "count": 4, "mean_charge": -1.22, "in_the_perfect_crystal": -1.27}]}, "0": {"guest": 0.46, "nearest_neighbours": [{"element": "O", "count": 4, "mean_charge": -1.22, "in_the_perfect_crystal": -1.27}]}}}, "second_code": {"method": "Our DFT code repeated the stable states in r²SCAN as single points on VASP's structures and spins, with its own PAW files and its own energies of the elements. It then searched each for a lower electronic state, with the spin free and the atoms held. The structures, the band edges, any change in a larger supercell and any hydrogen-like estimate are taken from the first calculation, so those aren't checked.", "levels_above_valence_band": {"(+4/+3)": {"VASP_eV": 0.71, "dft_eV": 0.75, "difference_as_percent_of_the_gap": 1.4}, "(+3/+2)": {"VASP_eV": 0.94, "dft_eV": 1.06, "difference_as_percent_of_the_gap": 4.0}, "(+2/+1)": {"VASP_eV": 1.26, "dft_eV": 1.22, "difference_as_percent_of_the_gap": -1.2}, "(+1/0)": {"VASP_eV": 1.57, "dft_eV": 1.59, "difference_as_percent_of_the_gap": 0.6}}, "formation_energy_from_the_elements_in_mid_gap": {"VASP_eV": 3.04, "dft_eV": 2.94, "difference_as_percent": -3.3}, "search_by_charge": {"+4": "It found no state more than 0.05 eV lower.", "+3": "It found no state more than 0.05 eV lower.", "+2": "It found no state more than 0.05 eV lower.", "+1": "It found no state more than 0.05 eV lower.", "0": "It found no state more than 0.05 eV lower."}}, "g0w0": {"method": "Our DFT code ran G₀W₀ from r²SCAN, without spin–orbit coupling, on the host's own cell, with a k-mesh of 4×4×3, and on the defect's closed shells, with the supercell's 60 sites and one k-point. A closed shell's quasiparticle gives the level with the atoms held, and our own code corrects that for the cell's size, taking its charge as a point. VASP's energy of the relaxation that follows is added where an electron leaves, and subtracted where one arrives. A level that takes several electrons at once is the mean of its steps. These levels weren't converged in the cell's size or checked against measurements, and a d or f level can depend strongly on the functional from which G₀W₀ starts.", "host's_gap_eV": 3.33, "levels": {"(+2/+1)": {"r²SCAN's_level_as_percent_of_HSE06's_gap": 41, "G₀W₀'s_level_above_its_valence_band_eV": 1.49, "as_percent_of_its_gap": 45, "steps": [{"from_charge": 2, "to_charge": 1, "G₀W₀'s_level_with_the_atoms_held_eV": 2.47, "r²SCAN's_relaxation_energy_eV": 1.05, "change_in_a_larger_supercell_eV": 0.07}]}, "(+1/0)": {"r²SCAN's_level_as_percent_of_HSE06's_gap": 51, "G₀W₀'s_level_above_its_valence_band_eV": 1.7, "as_percent_of_its_gap": 51, "steps": [{"from_charge": 0, "to_charge": 1, "G₀W₀'s_level_with_the_atoms_held_eV": 1.29, "r²SCAN's_relaxation_energy_eV": 0.43, "change_in_a_larger_supercell_eV": -0.02}]}}}}, "HSE06": {"method": {"name": "HSE06 supercell at one k-point, with the atoms relaxed from where r²SCAN left them after a search in PBEsol, and corrected for its size, with r²SCAN's changes of energy in a larger supercell of 115 atoms", "program": "Our DFT code, after the semilocal runs in VASP 6.6.1, with our own scripts for the search, the relaxations and the size correction", "known_error": "As it's run here, against 9 measured levels of interstitials (all in Si or Ge), this method was 0.13 eV off on average, or 12% of the gap (28% at worst), where guessing mid-gap is 26% off. Any that it didn't find in the gap (2) count as at its edge. That missed our pass mark, since it lacked over a fifth of the levels. It gave no value for 1 more. As it's run here, against 33 measured levels of 4d and 5d metals on a site (21 in Si or Ge), this method was 0.12 eV off on average, or 10% of the gap (32% at worst), and mostly too high, where guessing mid-gap is 26% off. Any that it didn't find in the gap (6) count as at its edge. That passed our mark. The tests of the method as it's run here weren't blind: the calculation, and our rules for which values count, were refined after results on those cases had been seen, though nothing was fitted to them."}, "values": {"host_band_gap_eV": 3.12, "stable_charges": [4, 3, 2, 1, 0], "further_charges_may_be_stable": true, "transition_levels": [{"charges": "+4/+3", "above_valence_band_eV": 0.63, "below_conduction_band_eV": 2.48}, {"charges": "+3/+2", "above_valence_band_eV": 1.08, "below_conduction_band_eV": 2.04}, {"charges": "+2/+1", "above_valence_band_eV": 1.38, "below_conduction_band_eV": 1.74}, {"charges": "+1/0", "above_valence_band_eV": 1.76, "below_conduction_band_eV": 1.36}], "capture_of_a_carrier": {"charge_before": 2, "captures": "electron", "zero_phonon_line_eV": 1.74, "relaxation_energy_eV": 0.55, "mean_phonon_energy_meV": 48, "huang_rhys_factor": 11.6, "classical_barrier_to_nonradiative_capture_eV": 0.64, "emission_peak_if_radiative_eV": 1.19, "emission_width_at_300_K_eV": 0.45}}}, "DD-RSH-CAM": {"method": {"name": "DD-RSH-CAM supercell at one k-point, with the atoms relaxed from where r²SCAN left them after a search in PBEsol, and corrected for its size, with r²SCAN's changes of energy in a larger supercell of 115 atoms", "program": "Our DFT code, after the semilocal runs in VASP 6.6.1, with our own scripts for the search, the relaxations and the size correction", "known_error": "As it's run here, against 9 measured levels of interstitials (all in Si or Ge), this method was 0.23 eV off on average, or 20% of the gap (54% at worst), and mostly too high, where guessing mid-gap is 26% off. Any that it didn't find in the gap (2) count as at its edge. That missed our pass mark, since it lacked over a fifth of the levels. It gave no value for 1 more. As it's run here, against 31 measured levels of 4d and 5d metals on a site (21 in Si or Ge), this method was 0.17 eV off on average, or 13% of the gap (32% at worst), and mostly too high, where guessing mid-gap is 25% off. Any that it didn't find in the gap (6) count as at its edge. That passed our mark. It gave no value for 2 more. The tests of the method as it's run here weren't blind: the calculation, and our rules for which values count, were refined after results on those cases had been seen, though nothing was fitted to them."}, "values": {"host_band_gap_eV": 3.86, "stable_charges": [4, 3, 2, 1, 0], "further_charges_may_be_stable": true, "transition_levels": [{"charges": "+4/+3", "above_valence_band_eV": 0.81, "below_conduction_band_eV": 3.05}, {"charges": "+3/+2", "above_valence_band_eV": 1.45, "below_conduction_band_eV": 2.41}, {"charges": "+2/+1", "above_valence_band_eV": 1.77, "below_conduction_band_eV": 2.09}, {"charges": "+1/0", "above_valence_band_eV": 2.2, "below_conduction_band_eV": 1.66}]}}}, "formation_energy_from_the_elements_in_mid_gap": {"about": "The guest comes from its element at 0 K, and any atom that it replaces returns to its own, so no compound limits their chemical potentials. The Fermi level is in the middle of HSE06's gap, and each method has its own lowest charge there. The elements have r²SCAN's structures and magnetic orders in each method, but for weak moments and moves worth under 0.05 eV, and any change that r²SCAN found in a larger supercell is added in each. Unless it's noted otherwise, the r²SCAN and rev-vdW-DF2 values are VASP's, shifted by our DFT code's difference from it on single points in r²SCAN. The HSE06 value comes from the same code and supercells as its levels, with no dispersion forces. The rev-vdW-DF2 value comes from single points in VASP on r²SCAN's structures and spins, at each charge within 0.5 eV of the lowest in r²SCAN. HSE06's and rev-vdW-DF2's formation energies haven't been checked against measurements. The charge in mid-gap is +1 in r²SCAN, +1 in HSE06, 0 in rev-vdW-DF2. HSE06's value rests on elemental Ru, and a hybrid is poorly suited to a metal with partly filled d bands.", "r²SCAN": {"program": "VASP, shifted towards our DFT code", "charge": 1, "energy_eV": 2.94}, "HSE06": {"program": "our DFT code", "charge": 1, "energy_eV": 2.58, "by_charge_with_fermi_level_at_valence_band_top_eV": {"+4": -2.06, "+3": -1.43, "+2": -0.35, "+1": 1.02, "0": 2.78}}, "rev-vdW-DF2": {"program": "VASP, shifted towards our DFT code", "charge": 0, "energy_eV": 2.83}, "agreement": {"on_the_sign": "they agree", "spread_eV": 0.36, "spread_as_percent_of_the_mean_size": 13}}, "explaining_quantities": {"about": "These are for the first supercell, and the charges that came out stable, except those whose energy is only an estimate. Each functional relaxes from the last one's structure, and stops once it's predicted to gain under 8 meV more (16 in r²SCAN, after its first step), so distances may be a few hundredths of an Å off its own minimum, or still the last one's. One k-point can split bonds that should be equal, by as much as 6% for a soft centre in a narrow gap, and so a splitting of that size doesn't show a real distortion. A guest's move off its site may be false too. Orbitals are Kohn–Sham ones at the supercell's one k-point, which misses the band edges, and count from that functional's own valence-band top with no correction for the cell's charge, so they aren't transition levels. The nearest atoms needn't all be bonded.", "host_band_edges_on_r²SCAN's_structure_with_the_mean_potentials_aligned": {"r²SCAN": {"valence_band_top_eV": 0.0, "conduction_band_bottom_eV": 2.14}, "HSE06": {"valence_band_top_eV": -0.37, "conduction_band_bottom_eV": 2.69}}, "host_static_permittivity_in_r²SCAN_principal_values": [16.8, 52.2, 52.2], "r²SCAN": {"moments_and_shares": "within VASP's atomic spheres", "by_charge": {"+4": {"nearest_atoms_Å": {"O": [1.91, 1.91, 1.92, 1.92]}, "largest_move_of_a_host_atom_Å": 1.08, "the_cell's_moment_μB": 4, "moment_on_the_guest_μB": 2.48, "highest_filled_orbital": {"eV": -0.2, "percent_on_the_guest": 21}, "lowest_empty_orbital": {"eV": 0.62, "percent_on_the_guest": 43}}, "+3": {"is_settled": false, "nearest_atoms_Å": {"O": [1.92, 1.92, 2.01, 2.01]}, "largest_move_of_a_host_atom_Å": 1.02, "the_cell's_moment_μB": 3, "moment_on_the_guest_μB": 2.0, "highest_filled_orbital": {"eV": 0.39, "percent_on_the_guest": 69}, "lowest_empty_orbital": {"eV": 1.05, "percent_on_the_guest": 50}}, "+2": {"is_settled": false, "nearest_atoms_Å": {"O": [2.08, 2.08, 2.1, 2.11], "Pb": [2.55, 2.55]}, "largest_move_of_a_host_atom_Å": 0.53, "the_cell's_moment_μB": 0, "highest_filled_orbital": {"eV": 0.36, "percent_on_the_guest": 67}, "lowest_empty_orbital": {"eV": 1.76, "percent_on_the_guest": 43}}, "+1": {"nearest_atoms_Å": {"O": [2.06, 2.07, 2.07, 2.07]}, "largest_move_of_a_host_atom_Å": 0.83, "the_cell's_moment_μB": 1, "moment_on_the_guest_μB": 0.62, "highest_filled_orbital": {"eV": 0.68, "percent_on_the_guest": 74}, "lowest_empty_orbital": {"eV": 1.47, "percent_on_the_guest": 51}}, "0": {"nearest_atoms_Å": {"O": [2.06, 2.07, 2.07, 2.07]}, "largest_move_of_a_host_atom_Å": 0.8, "the_cell's_moment_μB": 0, "highest_filled_orbital": {"eV": 1.09, "percent_on_the_guest": 50}, "lowest_empty_orbital": {"eV": 2.36, "percent_on_the_guest": 4}}}}, "HSE06": {"moments_and_shares": "Hirshfeld's and Voronoi's, in our DFT code", "by_charge": {"+4": {"nearest_atoms_Å": {"O": [1.9, 1.9, 1.9, 1.9]}, "largest_move_of_a_host_atom_Å": 1.15, "the_cell's_moment_μB": 4, "moment_on_the_guest_μB": 2.49, "highest_filled_orbital": {"eV": -0.21, "percent_on_the_guest": 15}, "lowest_empty_orbital": {"eV": 1.32, "percent_on_the_guest": 40}}, "+3": {"nearest_atoms_Å": {"O": [1.9, 1.9, 2.0, 2.0]}, "largest_move_of_a_host_atom_Å": 1.08, "the_cell's_moment_μB": 3, "moment_on_the_guest_μB": 1.99, "highest_filled_orbital": {"eV": 0.03, "percent_on_the_guest": 23}, "lowest_empty_orbital": {"eV": 1.88, "percent_on_the_guest": 44}}, "+2": {"nearest_atoms_Å": {"O": [1.97, 1.97, 2.05, 2.06]}, "largest_move_of_a_host_atom_Å": 0.99, "the_cell's_moment_μB": 2, "moment_on_the_guest_μB": 1.39, "highest_filled_orbital": {"eV": 0.24, "percent_on_the_guest": 51}, "lowest_empty_orbital": {"eV": 2.07, "percent_on_the_guest": 44}}, "+1": {"nearest_atoms_Å": {"O": [2.05, 2.06, 2.06, 2.06]}, "largest_move_of_a_host_atom_Å": 0.88, "the_cell's_moment_μB": 1, "moment_on_the_guest_μB": 0.59, "highest_filled_orbital": {"eV": 0.67, "percent_on_the_guest": 35}, "lowest_empty_orbital": {"eV": 2.39, "percent_on_the_guest": 41}}, "0": {"nearest_atoms_Å": {"O": [2.06, 2.06, 2.06, 2.06]}, "largest_move_of_a_host_atom_Å": 0.83, "the_cell's_moment_μB": 0, "highest_filled_orbital": {"eV": 1.3, "percent_on_the_guest": 41}, "lowest_empty_orbital": {"eV": 3.36, "percent_on_the_guest": 2}}}}, "DD-RSH-CAM": {"moments_and_shares": "Hirshfeld's and Voronoi's, in our DFT code", "by_charge": {"+4": {"nearest_atoms_Å": {"O": [1.89, 1.89, 1.89, 1.89]}, "largest_move_of_a_host_atom_Å": 1.16, "the_cell's_moment_μB": 4, "moment_on_the_guest_μB": 2.6, "highest_filled_orbital": {"eV": -0.29, "percent_on_the_guest": 12}, "lowest_empty_orbital": {"eV": 1.87, "percent_on_the_guest": 40}}, "+3": {"nearest_atoms_Å": {"O": [1.9, 1.9, 1.99, 2.0]}, "largest_move_of_a_host_atom_Å": 1.13, "the_cell's_moment_μB": 3, "moment_on_the_guest_μB": 2.12, "highest_filled_orbital": {"eV": -0.08, "percent_on_the_guest": 19}, "lowest_empty_orbital": {"eV": 2.55, "percent_on_the_guest": 44}}, "+2": {"nearest_atoms_Å": {"O": [1.99, 1.99, 2.04, 2.04]}, "largest_move_of_a_host_atom_Å": 1.04, "the_cell's_moment_μB": 2, "moment_on_the_guest_μB": 1.5, "highest_filled_orbital": {"eV": 0.16, "percent_on_the_guest": 26}, "lowest_empty_orbital": {"eV": 2.76, "percent_on_the_guest": 42}}, "+1": {"nearest_atoms_Å": {"O": [2.05, 2.06, 2.06, 2.06]}, "largest_move_of_a_host_atom_Å": 0.9, "the_cell's_moment_μB": 1, "moment_on_the_guest_μB": 0.63, "highest_filled_orbital": {"eV": 0.7, "percent_on_the_guest": 35}, "lowest_empty_orbital": {"eV": 3.11, "percent_on_the_guest": 38}}, "0": {"nearest_atoms_Å": {"O": [2.06, 2.06, 2.06, 2.06]}, "largest_move_of_a_host_atom_Å": 0.83, "the_cell's_moment_μB": 0, "highest_filled_orbital": {"eV": 1.46, "percent_on_the_guest": 40}, "lowest_empty_orbital": {"eV": 4.07, "percent_on_the_guest": 2}}}}}, "structure": {"host": {"relaxed_in": "r²SCAN", "relaxed_by": "our DFT code", "cell": {"a": 3.842, "c": 4.483}, "sites": [["Pb", "1a", 0, 0, 0], ["Ti", "1b", 0.5, 0.5, 0.4515], ["O", "1b", 0.5, 0.5, 0.8398], ["O", "2c", 0.5, 0, 0.3487]], "starting_structure": "a measured one from the Crystallography Open Database"}, "defect_in_r²SCAN": {"supercell_vectors_Å": [[7.685, -3.842, 4.483], [3.842, 7.685, -4.483], [-3.842, 7.685, 4.483]], "the_16_nearest_atoms_from_the_guest_by_charge_Å": {"+4": [["O", 1.91, 0.0, -0.02], ["O", 0.0, 1.91, -0.01], ["O", -0.01, -1.92, -0.02], ["O", -1.92, 0.0, -0.01], ["Pb", -0.05, -0.02, -2.82], ["Pb", -0.01, -0.03, 2.92], ["Ti", 2.05, -2.06, 0.31], ["Ti", 2.06, 2.05, 0.36], ["Ti", -2.07, 2.04, 0.35], ["Ti", -2.06, -2.05, 0.36], ["O", 2.02, 1.99, 2.11], ["O", 2.03, -2.05, 2.06], ["O", -2.04, 2.02, 2.09], ["O", -2.03, -2.03, 2.11], ["O", 1.87, -1.88, -2.45], ["O", 1.89, 1.9, -2.43]], "+3, not settled": [["O", 1.92, 0.0, -0.05], ["O", -1.92, -0.01, -0.03], ["O", 0.01, 2.01, -0.03], ["O", 0.0, -2.01, -0.04], ["Pb", -0.07, -0.01, -2.77], ["Pb", -0.01, -0.04, 2.86], ["Ti", 2.0, -2.05, 0.3], ["Ti", 2.01, 2.04, 0.35], ["Ti", -2.02, 2.03, 0.34], ["Ti", -2.02, -2.05, 0.33], ["O", 2.01, 1.99, 2.11], ["O", -2.03, 2.02, 2.08], ["O", 2.03, -2.05, 2.06], ["O", -2.02, -2.04, 2.08], ["O", 1.87, -1.88, -2.48], ["O", 1.88, 1.89, -2.48]], "+2, not settled": [["O", 0.01, 2.08, 0.07], ["O", -0.01, -2.08, 0.04], ["O", 0.01, 0.0, 2.1], ["O", -0.01, -0.01, -2.11], ["Pb", 2.44, 0.04, 0.71], ["Pb", -2.42, -0.01, 0.79], ["Ti", 0.0, 1.95, -1.76], ["Ti", -0.01, -1.98, -1.79], ["Ti", 0.0, -1.89, 2.69], ["Ti", 0.0, 1.88, 2.71], ["O", -1.93, 1.92, -2.17], ["O", 1.91, 1.95, -2.18], ["O", 1.92, -1.96, -2.17], ["O", -1.94, -1.94, -2.19], ["O", 1.96, -1.91, 2.27], ["O", 1.97, 1.88, 2.32]], "+1": [["O", 0.01, 2.06, -0.11], ["O", 2.06, 0.01, -0.12], ["O", -2.07, 0.0, -0.11], ["O", -0.01, -2.07, -0.11], ["Pb", -0.03, -0.01, -2.7], ["Ti", 1.94, -1.94, 0.25], ["Ti", -1.94, 1.94, 0.26], ["Ti", 1.96, 1.95, 0.29], ["Ti", -1.96, -1.95, 0.25], ["Pb", -0.02, -0.03, 2.79], ["O", 1.99, 1.97, 2.05], ["O", -2.01, 2.0, 2.01], ["O", 2.01, -2.01, 2.01], ["O", -2.01, -2.01, 2.01], ["O", 1.84, -1.85, -2.6], ["O", 1.85, 1.89, -2.6]], "0": [["O", 0.0, -2.06, -0.1], ["O", 0.01, 2.06, -0.1], ["O", 2.06, 0.01, -0.12], ["O", -2.06, 0.01, -0.09], ["Pb", 0.0, 0.03, -2.61], ["Ti", 1.93, -1.92, 0.31], ["Ti", -1.93, -1.93, 0.29], ["Ti", -1.92, 1.94, 0.31], ["Ti", 1.94, 1.94, 0.33], ["Pb", -0.01, -0.02, 2.79], ["O", 1.96, 1.95, 2.09], ["O", -1.98, -1.99, 2.05], ["O", -1.98, 1.99, 2.07], ["O", 2.0, -1.98, 2.07], ["O", -1.84, -1.84, -2.59], ["O", 1.87, -1.86, -2.58]]}}}, "notes": {"on all the methods": ["Charges from +6 to 0 were calculated, in a supercell of 60 atoms whose images lie 9.7 Å apart. There, at one mean-value k-point, away from Γ, VASP relaxed 144 defect structures with PBEsol, and then, with r²SCAN, the best at each charge that the defect held. A relaxation stops, often at its first step in the second functional, once it is predicted to gain under 4 meV more in the first or 8 meV in the second (16 after its first step), and that gain is counted. One that runs out of steps may have up to 50 meV left. The size correction (after Kumagai and Oba) uses a static permittivity of 17 to 52 by axis. Of the structures in PBEsol, 84 began from random places, at charges of +6, +5, +4, +3, +2, +1 and 0, and four of these came to no usable end. Where PBEsol left other forms near the best there, the lowest few were relaxed in r²SCAN too. Last, 13 in PBEsol began from the best structure of a nearby charge. That stage, with its finds carried to nearby charges, lowered the first supercell's own state by 0.38 eV at +6 and 0.16 eV at +5.", "The search was cut short on the side of more positive charges, so one that isn't counted may be stable near the valence band.", "Only its likeliest places and some random ones were calculated, so a lower one may have been missed.", "A guest that takes a host atom's site, and leaves that atom between the others, can count as this defect too, but the search often misses such forms. The values aren't compared with those of the two as separate defects, which may cost less.", "Only the nearest neighbours are listed, so longer bonds may be left out.", "Every value leaves out spin–orbit coupling, which in r²SCAN narrows the host's gap by 0.02 eV (1%).", "The host was relaxed with its symmetry kept. On a coarser k-mesh that both codes took, VASP's gap with the supercell's PAW files differs from our DFT code's in HSE06 by −0.065 eV (−2.1%), and in DD-RSH-CAM by −0.062 eV (−1.7%). The conduction-band bottom is set by our DFT code's gap, so depths below it from VASP's cells would change by as much against VASP's own.", "DD-RSH-CAM's share of exact exchange comes from the electronic permittivity in r²SCAN, and wasn't made self-consistent. Fitted to the screening in the random-phase approximation on r²SCAN's bands, its inverse range is 1.40 Å⁻¹.", "The search can still miss a lower structure. In 91 settled defects of a random sample, twelve further random starting structures at each charge that they held lowered the least energy at some Fermi level by over 0.1 eV in 11, in r²SCAN's first supercell. The median of those falls was 0.4 eV (17% of the gap), and the largest 1.9 eV. Counting unstable charges too, 27 of 424 states fell by over 0.1 eV. This record's values include no such further random structures.", "At a charge of +6 and +5, the stage with random starts replaced the search's earlier state, for a gain of under 0.5 eV. That earlier state didn't go on to any larger supercell or hybrid, where it could be the lower. ", "To scale any error here, 0.1 eV is 3.3% of this crystal's gap in HSE06. The tests and other runs of ours that the methods' notes cite mostly used earlier builds of the programs."], "on r²SCAN": ["Aligned by the mean electrostatic potential, HSE06's valence-band top lies 0.37 eV below r²SCAN's, and its conduction-band bottom 0.55 eV above r²SCAN's, whose gap is 2.14 eV with the supercell's settings. Unless it is said below, a deep level stays put while those edges move, so its depth changes by that edge's shift.", "With r²SCAN, VASP also relaxed the states that are stable or nearly so in a larger supercell, of 115 atoms whose images lie 12.2 Å apart, and corrected them likewise. That changed their energies by +0.21 eV at +6, +0.14 eV at +5, −0.20 eV at +4, −0.11 eV at +3, −0.07 eV at +2, 0.00 eV at +1 and −0.02 eV at 0. The results include those changes, while the structures and the relaxation that follows a capture are the first cell's. Any other charge takes the change of the nearest one that was repeated. Counting from the valence-band top, the first cell alone gave (+6/+5) at 0.04 eV; (+5/+4) at 0.32 eV; (+4/+3) at 0.62 eV; (+3/+2) at 0.89 eV; (+2/+1) at 1.19 eV; (+1/0) at 1.59 eV.", "At a charge of +2, it has 4 O at 2.10 Å. At a charge of +1, with one unpaired electron and 58% of the atoms' spin on one Ru, it has 4 O at 2.07 Å, and one Pb atom has moved 0.8 Å away from it. At a charge of +3, with three unpaired electrons and 70% of the atoms' spin on one Ru, it has 4 O at 1.92 to 2.01 Å, and one Pb atom has moved 1.0 Å away from it. At a charge of +4, with four unpaired electrons and 65% of the atoms' spin on one Ru, it has 4 O at 1.91 Å, and one Pb atom has moved 1.1 Å away from it. At a charge of 0, it has 4 O at 2.07 Å, and one Pb atom has moved 0.8 Å away from it.", "At a charge of 0 the defect can capture a hole from the valence-band top, which frees 1.57 eV. The atoms then move, by 1.8 amu^½ Å in mass-weighted distance, and give 0.43 eV to phonons, so the emission peaks at 1.14 eV. Of that relaxation, 0.23 eV is the correction for the cell's size, mostly for the ions' polarisation beyond it. The motion and its forces are only those within the cell. By the forces that set off that motion, the phonons' mean energy is 49 meV, and so the Huang–Rhys factor is 8.7. That makes the band 0.34 eV wide at half its height in the cold, and 0.40 eV at 300 K. The two states' parabolas cross 0.76 eV up, which is the classical barrier to capture without light. Any error in HSE06's gap passes into these energies. Stiff modes rule the phonons' mean energy, so the Huang–Rhys factor is a lower bound. This isn't the light of a transition within Ru's own d or f shells, which wasn't calculated. In our tests of an earlier version of this method in GaN, emission peaks were 0.15 to 0.9 eV too low, or 4 to 26% of its gap.", "Where Ru has a partly filled d or f shell, its levels are less sure, since r²SCAN misplaces such a shell. The spin isn't settled, since in the first supercell, with one unpaired electron the charge of +3 lies only about 0.11 eV higher than with three; and with two unpaired electrons the charge of +2 lies only about 0.02 eV higher than with none. No run was made at a negative charge, since the search stops where PBEsol shows no level of the defect's own for more electrons, so such a state isn't ruled out.", "With the Fermi level less than 0.37 eV above the valence-band top its energy is below zero, so it would form until it had pushed the Fermi level back.", "The size correction reaches 2.8 eV in the first supercell, so the energy at a charge of +6, +5 and +4 is less sure. The charge +3 is stable by only 0.11 eV, which is within this method's error, so it may not be stable at all. In such a compound of Pb and Ti, HSE06's gap may be too wide as well as too narrow, and the levels' depths err with it. The edges' error also passes into the formation energies of charged states, and of those with a shallow or localised carrier.", "The chemical potentials rest on energies at 0 K in r²SCAN, by our DFT code, of the elements, the host and any competing phases, each relaxed within its symmetry and searched for lower magnetic states in small cells. Those phases were picked from lists of known and predicted crystals by earlier calculations and learned potentials' estimates, so one may have been missed. Unmeasured cells that seem to be only the host with a little of the guest weren't counted."], "on HSE06": ["Our DFT code then relaxed the perfect cell and 13 of the defect's structures in HSE06, on the same lattice. The perfect cell's atoms moved by up to 0.04 Å, which gained 0.22 eV, and the defect's structures were given the same moves beforehand. The valence-band top and the gap of 3.12 eV are HSE06's by our DFT code for the crystal's own cell, whose atoms were relaxed likewise, but on a k-mesh and with its symmetry kept. That widened the gap by 0.06 eV.", "At each structure's end our DFT code searched for a lower electronic state, with the net spin free. The atoms were held in that search, so it can miss a state that is lower only once they have moved. For the states that count it found none more than 0.03 eV lower.", "With r²SCAN, VASP also relaxed the states that are stable or nearly so in a larger supercell, of 115 atoms whose images lie 12.2 Å apart, and corrected them likewise. That changed their energies by +0.21 eV at +6, +0.14 eV at +5, −0.20 eV at +4, −0.11 eV at +3, −0.07 eV at +2, 0.00 eV at +1 and −0.02 eV at 0. HSE06 wasn't run in that cell, and its energies at those charges are given the same changes. Any other charge takes the change of the nearest one that was repeated.", "As the Fermi level rises through the gap, the defect's charge goes from +4 to +3, then +2, then +1, then 0. (+4/+3) lies 0.63 eV above the valence-band top and 2.48 eV below the conduction-band bottom. (+3/+2) lies 1.08 eV above the valence-band top and 2.04 eV below the conduction-band bottom. (+2/+1) lies 1.38 eV above the valence-band top and 1.74 eV below the conduction-band bottom. (+1/0) lies 1.76 eV above the valence-band top and 1.36 eV below the conduction-band bottom. No negative state was found to be stable in the gap.", "Counting from the valence-band top, the study from r²SCAN's energies, in HSE06's gap of 3.06 eV on r²SCAN's structure, has (+4/+3) at 0.71 eV; (+3/+2) at 0.94 eV; (+2/+1) at 1.26 eV; (+1/0) at 1.57 eV.", "At a charge of +2, with two unpaired electrons and 68% of the atoms' spin on one Ru, it has 4 O at 1.97 to 2.06 Å, and one Pb atom has moved 1.0 Å away from it. At a charge of +3, with three unpaired electrons and 66% of the atoms' spin on one Ru, it has 4 O at 1.90 to 2.00 Å, and one Pb atom has moved 1.1 Å away from it. At a charge of +1, with one unpaired electron and 56% of the atoms' spin on one Ru, it has 4 O at 2.06 Å, and one Pb atom has moved 0.9 Å away from it. At a charge of +4, with four unpaired electrons and 62% of the atoms' spin on one Ru, it has 4 O at 1.90 Å, and one Pb atom has moved 1.2 Å away from it. At a charge of 0, it has 4 O at 2.06 Å, and one Pb atom has moved 0.8 Å away from it.", "The defect's own relaxation in HSE06 gained 0.09 eV at +6, 0.07 eV at +5, 0.06 eV at +4, 0.05 eV at +3, 0.03 eV at +2, 0.04 eV at +1 and 0.03 eV at 0.", "At a charge of +2 the defect can capture an electron from the conduction-band bottom, which frees 1.74 eV. The atoms then move, by 2.1 amu^½ Å in mass-weighted distance, and give 0.55 eV to phonons, so the emission peaks at 1.19 eV. Of that relaxation, 0.24 eV is the correction for the cell's size, mostly for the ions' polarisation beyond it. The motion and its forces are only those within the cell. By the forces that set off that motion, the phonons' mean energy is 48 meV, and so the Huang–Rhys factor is 12. That makes the band 0.38 eV wide at half its height in the cold, and 0.45 eV at 300 K. The two states' parabolas cross 0.64 eV up, which is the classical barrier to capture without light. Any error in HSE06's gap passes into these energies. Stiff modes rule the phonons' mean energy, so the Huang–Rhys factor is a lower bound. This isn't the light of a transition within Ru's own d or f shells, which wasn't calculated. This hybrid's light, as it's calculated here, wasn't checked against measurement.", "Where Ru has a partly filled d or f shell, its levels are less sure, since its starting structures and spins come from semilocal functionals, and a hybrid too can misplace such a shell. No run was made at a negative charge, since the search stops where PBEsol shows no level of the defect's own for more electrons, so such a state isn't ruled out.", "In such a compound of Pb and Ti, HSE06's gap may be too wide as well as too narrow, and the levels' depths err with it."], "on DD-RSH-CAM": ["Our DFT code then relaxed the perfect cell and 13 of the defect's structures in DD-RSH-CAM, on the same lattice. The perfect cell's atoms moved by up to 0.05 Å, which gained 0.43 eV, and the defect's structures were given the same moves beforehand. The valence-band top and the gap of 3.86 eV are DD-RSH-CAM's by our DFT code for the crystal's own cell, whose atoms were relaxed likewise, but on a k-mesh and with its symmetry kept. That widened the gap by 0.10 eV. DD-RSH-CAM's share of exact exchange falls from 100% at short range to 17% at long range, which is the inverse of the crystal's electronic permittivity, and is half way between at 0.3 Å. Where a band edge is made of d levels whose shell isn't full, DD-RSH-CAM's gap can be far too wide: by 1 to 3 eV in the monoxides from MnO to NiO (Liu et al., 2020, J. Phys.: Condens. Matter 32, 015502). In our tests it is 0.7 eV too wide in TiO₂, whose shell is empty, and in LiCoO₂, whose cobalt has no moment, it is 6.5 eV where HSE06 gives 4.2.", "At each structure's end our DFT code searched for a lower electronic state, with the net spin free. The atoms were held in that search, so it can miss a state that is lower only once they have moved. For the states that count it found none more than 0.03 eV lower.", "With r²SCAN, VASP also relaxed the states that are stable or nearly so in a larger supercell, of 115 atoms whose images lie 12.2 Å apart, and corrected them likewise. That changed their energies by +0.21 eV at +6, +0.14 eV at +5, −0.20 eV at +4, −0.11 eV at +3, −0.07 eV at +2, 0.00 eV at +1 and −0.02 eV at 0. DD-RSH-CAM wasn't run in that cell, and its energies at those charges are given the same changes. Any other charge takes the change of the nearest one that was repeated.", "No negative state was found to be stable in the gap.", "Counting from the valence-band top, the study from r²SCAN's energies, in HSE06's gap of 3.1 eV, has (+4/+3) at 0.71 eV; (+3/+2) at 0.94 eV; (+2/+1) at 1.26 eV; (+1/0) at 1.57 eV. That puts (+4/+3) 2.35 eV, (+3/+2) 2.12 eV, (+2/+1) 1.80 eV and (+1/0) 1.48 eV below HSE06's conduction-band bottom.", "At a charge of +2, with two unpaired electrons and 73% of the atoms' spin on one Ru, it has 4 O at 1.99 to 2.04 Å, and one Pb atom has moved 1.0 Å away from it. At a charge of +3, with three unpaired electrons and 70% of the atoms' spin on one Ru, it has 4 O at 1.90 to 2.00 Å, and one Pb atom has moved 1.1 Å away from it. At a charge of +1, with one unpaired electron and 58% of the atoms' spin on one Ru, it has 4 O at 2.06 Å, and one Pb atom has moved 0.9 Å away from it. At a charge of +4, with four unpaired electrons and 65% of the atoms' spin on one Ru, it has 4 O at 1.89 Å, and one Pb atom has moved 1.2 Å away from it. At a charge of 0, it has 4 O at 2.06 Å, and one Pb atom has moved 0.8 Å away from it.", "The defect's own relaxation in DD-RSH-CAM gained 0.19 eV at +6, 0.13 eV at +5, 0.13 eV at +4, 0.11 eV at +3, 0.06 eV at +2, 0.06 eV at +1 and 0.05 eV at 0.", "Of that relaxation, 0.25 eV is the correction for the cell's size, mostly for the ions' polarisation beyond it. The motion and its forces are only those within the cell. By the forces that set off that motion, the phonons' mean energy is 47 meV, and so the Huang–Rhys factor is 12. That makes the band 0.39 eV wide at half its height in the cold, and 0.46 eV at 300 K. The two states' parabolas cross 0.98 eV up, which is the classical barrier to capture without light. Any error in DD-RSH-CAM's gap passes into these energies. Stiff modes rule the phonons' mean energy, so the Huang–Rhys factor is a lower bound. This isn't the light of a transition within Ru's own d or f shells, which wasn't calculated. This hybrid's light, as it's calculated here, wasn't checked against measurement.", "Where Ru has a partly filled d or f shell, its levels are less sure, since its starting structures and spins come from semilocal functionals, and a hybrid too can misplace such a shell. No run was made at a negative charge, since the search stops where PBEsol shows no level of the defect's own for more electrons, so such a state isn't ruled out."]}, "run_times": ["HSE06 single point, with a search for lower states, in our DFT code, 2 runs (60 to 61 atoms): 396 to 1,662 s each on 8 vCPUs (AMD EPYC, Intel Xeon).", "HSE06 relaxation, with a search for lower states, in our DFT code, 14 runs (60 to 61 atoms): 192 to 4,458 s each on 8 vCPUs (AMD EPYC, Intel Xeon).", "HSE06 band edges of the host in our DFT code (5 atoms): 8 s on 16 vCPUs (AMD EPYC).", "HSE06 relaxation of the host's own cell in our DFT code (5 atoms): 46 s on 8 vCPUs (Intel Xeon).", "HSE06 band edges of the host in our DFT code (5 atoms): 23 s on 8 vCPUs (Intel Xeon).", "DD-RSH-CAM single point, with a search for lower states, in our DFT code, 2 runs (60 to 61 atoms): 433 to 1,795 s each on 8 vCPUs (AMD EPYC, Intel Xeon).", "DD-RSH-CAM relaxation, with a search for lower states, in our DFT code, 14 runs (60 to 61 atoms): 430 to 6,261 s each on 8 vCPUs (AMD EPYC, Intel Xeon).", "DD-RSH-CAM band edges of the host in our DFT code (5 atoms): 13 s on 16 vCPUs (AMD EPYC).", "DD-RSH-CAM relaxation of the host's own cell in our DFT code (5 atoms): 74 s on 8 vCPUs (Intel Xeon).", "DD-RSH-CAM band edges of the host in our DFT code (5 atoms): 29 s on 8 vCPUs (AMD EPYC).", "HSE06 single point of a reference in our DFT code (2 atoms): 45 s on 8 vCPUs (AMD EPYC).", "r²SCAN single point, with a search for lower states, in our DFT code, 6 runs (60 to 61 atoms): 48 to 202 s each on 8 vCPUs (AMD EPYC, Intel Xeon).", "r²SCAN single point of a reference in our DFT code (2 atoms): 10 s on 8 vCPUs (AMD EPYC).", "G₀W₀ of the host in our DFT code (5 atoms): 7 s on 16 vCPUs (AMD EPYC).", "G₀W₀ of a doped supercell in our DFT code, 2 runs (61 atoms): 67 to 120 s each on 16 vCPUs (Intel Xeon)."]}